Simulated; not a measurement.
{"formula": "Sr4PBr5", "space_group": "C2/m", "property": "lattice thermal conductivity", "of": {"temperature_K": 600}, "method": {"name": "the phonons' Boltzmann equation with three-phonon, four-phonon and isotope scattering, and wave-like tunnelling between branches, on forces from r²SCAN+rVV10", "program": "The DFT code, phono3py 4.13 and FourPhonon 1.3, with our own scripts for the force constants", "known_error": "In our tests near 300 K, some in PBEsol, crystals that were too anharmonic for this method or had imaginary modes came out at 0.3 to 4 times the measured value."}, "notes": ["The crystal is taken as perfectly ordered, and any mixing of its elements on one kind of site, as in a solid solution, would usually lower the conductivity, and greatly if their masses differ widely.", "An element's sites are numbered in the order in which the structure lists them.", "Wavevectors q are in the reciprocal axes of the conventional cell.", "The remaining notes are on the crystal's structure and ground state.", "The gap of a halide in r²SCAN+rVV10 is typically 25 to 35% too narrow, by our tests."], "caution": "Some of these results are doubtful; see the notes after them.", "values": {"conductivity_W_per_m_K": null}, "structure": {"cell": {"a": 19.158, "b": 4.462, "c": 8.559, "beta": 108.11}, "sites": [["Sr", "4i", 0.1653, 0, 0.1195], ["Sr", "4i", 0.4973, 0, 0.7603], ["P", "2a", 0, 0, 0], ["Br", "2c", 0, 0, 0.5], ["Br", "4i", 0.3316, 0, 0.136], ["Br", "4i", 0.329, 0, 0.6382]], "relaxed_in": "r²SCAN+rVV10", "starting_structure": "a calculated one from the Open Quantum Materials Database"}, "ground_state": {"method": "r²SCAN+rVV10", "program": "dft", "energy_above_hull_meV_per_atom": 19, "magnetic_order": "none"}, "notes_on_the_results": {"notes": ["The conductivity isn't settled, since in displacements as large as thermal motion's at 600 K the cubic forces are 33.3% of the harmonic ones, and we trust force constants of the lattice at rest only up to 30%. Its phonons' widths are on average 6.8% of their frequencies. The fitted force constants give no imaginary phonon.", "The solution itself came to 0.61 W/(m K), as a mean over directions. That and the figures below may be far off, and count as no values. In our tests, crystals that were too anharmonic mostly came out at 0.4 to 0.9 times their measured conductivities, but CuI at 4 times. The force constants were fitted to the forces in 142 randomly displaced supercells, with Born charges found by perturbation theory with r²SCAN.", "By direction, the solution came to 0.57 W/(m K) along a, 0.90 along b and 0.41 along c, and its principal values are 0.37, 0.58 and 0.90. The lowest lies 8° from the normal to a and b.", "The heat capacity is 1.18 MJ/(m³ K). In displacements as large as classical thermal motion's, the cubic forces are 33% of the harmonic ones. The strongest bonds set that figure, which says little of a loosely held atom. Over all the modes, most of which carry little heat, the phonons' widths are on average 6.8% of their frequencies, and would be 3.4% without four-phonon scattering. Four-phonon collisions make 29% of the scattering of those that carry the heat.", "Half of the heat is carried by phonons below 40 cm⁻¹, and nine tenths below 110, in a spectrum that reaches 268 and whose widest gap runs from 181 to 218. Half is carried by free paths of over 4.2 nm, in modes that hold 3.2% of the heat capacity. Half is carried by phonons that are faster than 1.4 km/s, and half by those that live longer than 3.2 ps. These medians follow whichever modes still carry the heat, so more scattering can raise them. Those figures are of the mean over directions. In the worst one, half of the heat is carried by modes that hold 1.0% of the heat capacity, and the carriers' velocities have a median component that way of 0.95 km/s, and their lifetimes a median of 3.0 ps. In the best, those are 2.5%, 1.2 km/s and 3.2 ps.", "By frequency, in steps of 20 cm⁻¹ from zero, the shares of the heat are 25, 25, 18, 14, 6, 3, 1, 2 and 1%, with 5% above 180. By branch, counted from the lowest at each wavevector, the first 6 carry 19, 17, 13, 5, 7 and 9%, and the other 24 together 30%.", "These are the 8 modes with the largest shares of the heat on this mesh of 918 wavevectors, each with its number of equivalent wavevectors, its frequency, speed and lifetime, and their joint share: branch 1 at q = (0, 1/17, 0), ×2, 8 cm⁻¹, 1.8 km/s, 110 ps, 3.3%; branch 2 at q = (1/3, 0, 0), ×2, 11 cm⁻¹, 1.7 km/s, 58 ps, 2.0%; branch 3 at q = (0, 1/17, 0), ×2, 16 cm⁻¹, 3.4 km/s, 15 ps, 1.6%; branch 2 at q = (0, 1/17, 1/9), ×4, 11 cm⁻¹, 1.6 km/s, 33 ps, 1.5%; branch 1 at q = (0, 1/17, 1/9), ×4, 9 cm⁻¹, 1.6 km/s, 37 ps, 1.5%; branch 1 at q = (0, 0, 1/9), ×2, 6 cm⁻¹, 1.8 km/s, 46 ps, 1.4%; branch 2 at q = (1/3, 1/17, 0), ×4, 17 cm⁻¹, 2.4 km/s, 12 ps, 1.2%; branch 3 at q = (1/3, 1/17, 0), ×4, 25 cm⁻¹, 2.9 km/s, 6.1 ps, 1.0%. The modes nearest Γ also stand for the longer waves that the mesh misses, so their shares, and those of the lowest frequencies, depend on the mesh. The four-phonon rates are sampled at random, so the lifetime and share of a mode that is scattered mostly that way can be far off.", "It would be 42% higher without four-phonon scattering, the same with one isotope of each element, and 1% lower by relaxation times, which treat every collision as resisting the flow. Tunnelling between modes gives 25% of it, or 0.15 W/(m K), which is left out of the shares of the heat above. Our own correction for the longest sound waves, which phono3py's mesh samples poorly, gives 7% of the conductivity. In grains of 100 nm, whose walls scatter every phonon, it is 0.56 W/(m K), or 92% as much. That includes 0.15 W/(m K) of tunnelling, which was calculated again with the walls' scattering added to the modes' widths. Of the heat in those grains, tunnelling aside, half is carried below 48 cm⁻¹ and nine tenths below 121, and the lowest three branches carry 43%. With tunnelling, the conductivity within such a grain is 0.52 W/(m K) along a, 0.80 along b and 0.38 along c. Tunnelling isn't calculated again for the mean values without four-phonon scattering and with one isotope of each element, but is held at 0.15 W/(m K).", "By the fitted force constants, the lowest optical mode at Γ is 28 cm⁻¹, with 62% of its kinetic energy on Br (40% on Br3 and 23% on Br2) and 38% on Sr (27% on Sr1 and 10% on Sr2); and the lowest mode of the waves that double the cell, at q = (1, 0, 1/2), is 15 cm⁻¹, with 72% of its kinetic energy on Br (28% on Br3 and 25% on Br2) and 28% on Sr (20% on Sr1). Under 40 cm⁻¹ the fit can be off by tens of cm⁻¹, and can hide a weak instability. A mode can be low because its atoms are heavy, so these shares needn't show which atom is held most loosely.", "At 600 K its phonons are strongly damped. Heat then also shifts their frequencies, which is left out, and can change the value by a third or more.", "A separate calculation of its harmonic spectrum, by frozen waves, found no imaginary mode at its own wavevectors."]}, "run_times": {"this_property": ["Drawing of randomly displaced supercells: 1 s on 4 vCPUs (AMD EPYC).", "r²SCAN+rVV10 single point, 46 runs: from 12 s (30 atoms, 2 k-points) to 25 s (40 atoms, 2 k-points) on 4 vCPUs, summing to 14 min.", "r²SCAN+rVV10 single point, 100 runs: from 5 s (50 atoms, 2 k-points) to 39 s (40 atoms, 6 k-points) on 16 vCPUs (Intel Xeon), summing to 20 min.", "r²SCAN DFPT permittivity and Born charges with their ground state (10 atoms, 48 k-points, further k-points of its own for the field's response): 27 s on 16 vCPUs (Intel Xeon).", "phono3py and FourPhonon, phonon Boltzmann transport with three-phonon scattering and randomly sampled four-phonon processes, after a fit of force constants to given forces (10 atoms, 918 three-phonon q-points): 4.9 min on 16 vCPUs (AMD EPYC).", "Together these used 7.6 vCPU-hours."]}}